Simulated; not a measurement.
{"formula": "CsRbPo4", "space_group": "P4/mmm", "property": "optical response and colour of a metal", "method": {"name": "r²SCAN+rVV10", "program": "dft", "known_error": "In our tests on 21 metals, its reflectance near 633 nm missed the measured one by 4 percentage points in the median, but by 19 to 28 in copper, TiN and AuAl₂, and in an earlier test by 38 in VN."}, "notes": ["The spectrum is that of independent particles, without local fields or spin–orbit coupling. The free electrons' damping isn't calculated, but taken as 0.1 eV. The transitions between bands are smeared by 0.1 eV, and their lifetimes, which would smooth peaks and dips, are left out.", "The lowest plasmon is taken as the first energy at which ε₁ rises through zero with an ε₂ under 2, or under 5 if that zero is sharp. The strongest peak of energy loss can lie far higher.", "The remaining notes are on the crystal's structure and ground state.", "Nearly all the compounds of Po from which the hull is built are copies of like elements' compounds, so a missing competing phase is likelier than usual."], "values": {"unscreened_plasma_energy_of_free_electrons_eV": 6.55, "least_unscreened_plasma_energy_over_polarisations_eV": 0.42, "polarisation_of_plasmon_and_onset": "across c", "lowest_plasmon_eV": 4.17, "interband_onset_eV": null, "width_of_clear_window_above_plasmon_eV": 0.22, "reflectance_percent": {"450 nm": 69, "550 nm": 69, "633 nm": 69, "650 nm": 69}, "permittivity_at_633_nm": {"ε1": -7.7, "ε2": 0.66}, "interband_ε2": {"0.5 eV": 1.8, "0.75 eV": 0.49, "1 eV": 0.23, "1.25 eV": 0.16, "1.5 eV": 0.12, "2 eV": 0.09, "3 eV": 0.17, "5 eV": 3.4}, "plasmonic_quality_−ε1/ε2_at_633_nm": 12, "colour_CIELAB": {"L*": 87, "a*": 0, "b*": 1, "C*": 1}, "sunlight_absorbed_by_an_opaque_piece_percent": 32, "daylight_through_a_10_nm_film_percent": 67, "width_of_hyperbolic_range_eV": 3.61, "absorption_of_a_small_sphere_in_water_um2_per_um3": {"400 to 700 nm": 61, "700 to 1350 nm": 0.39}, "mean_interband_ε2_from_800_to_2500_nm": 0.39}, "structure": {"cell": {"a": 4.69, "c": 12.396}, "sites": [["Cs", "1a", 0, 0, 0], ["Rb", "1d", 0.5, 0.5, 0.5], ["Po", "4i", 0, 0.5, 0.2578]], "relaxed_in": "r²SCAN+rVV10", "starting_structure": "a guess, made by putting other elements into another crystal's structure, with its cell estimated from like compounds, by learned potentials and a fit to DFT's volumes"}, "ground_state": {"method": "r²SCAN+rVV10", "program": "dft", "energy_above_hull_meV_per_atom": 45, "magnetic_order": "none"}, "notes_on_the_results": {"notes": ["A reflectance is a flat surface's at normal incidence, and the colour is that of its mirror reflection in daylight. They and ε are means over polarisations. The film is free-standing, and the sunlight is AM1.5G. The sphere is far smaller than the wavelength, and a value for a range is a mean over photon energy.", "The crystal is so anisotropic that the film is calculated from the whole tensor of ε, and not from its mean. The film's value is the daylight that passes through flat grains which are much wider than the wavelength, averaged over all their orientations, for unpolarised light that falls face on. A single crystal 10 nm thick would pass 36 to 80%, depending on its orientation. A film whose grains are far smaller than its thickness would pass 61%, by Bruggeman's effective medium. We haven't tested either model of the grains against a measured film, and grains of a size between them can give a value outside both.", "The free electrons' plasma energy is 6.55 eV (8.0 across c and 0.4 along c). The plasmon is given for light polarised across c, where the crystal conducts best. With the transitions between bands, the lowest plasmon lies at 4.17 eV, where that polarisation's ε₁ rises through zero and ε₂, with the free electrons' part, is 0.93. By axis, the lowest plasmons are: 4.17 eV across c and none under 8 eV (a zero at 0.18 eV is too damped) along c.", "Up to 8 eV, the mean ε₂ of the transitions between bands has local peaks of 4.4 at 6.2 eV and 4.7 at 7.1 eV. For light polarised across c, the ε₂ of the transitions between bands is already over 1 at 0.3 eV, the lowest energy that is looked at, so no onset is given. But it falls under 1 higher up. Counting only energies below 5 eV, it stays there longest from 0.67 eV, and that stretch ends at 4.39 eV. It stays under 1 from the plasmon up to 4.39 eV, which is a clear window of 0.22 eV.", "At 633 nm, by axis, ε is −14 + 0.96i across c and 5.0 + 0.06i along c. Depending on the polarisation, it reflects 97% across c and 15% along c, a contrast of 82 points.", "Between 0.5 and 5 eV, a small sphere of it in water absorbs with its most prominent peak at 3.06 eV, where its cross-section for each volume is 609 μm² per μm³ and ε is −3.6 + 0.36i for the polarisation that absorbs most. The sphere's plasmon needs ε₁ near −3.5 and a small ε₂.", "From 0.3 eV, the lowest energy that is looked at, to 3.91 eV the crystal is hyperbolic: ε₁ is negative for one polarisation and positive for another, and in both larger in size than ε₂. The loss matters least at 2.18 eV, where ε is −11 + 0.72i across c and 5.2 + 0.09i along c. Its upper end is set by the negative ε₁, and just beyond it ε is −0.68 + 0.70i across c.", "The remaining notes are on the crystal's structure and ground state.", "Spin–orbit coupling takes the ground state's density of states at the Fermi level from 0.31 to 0.38 per eV per atom."]}, "run_times": {"this_property": ["r²SCAN+rVV10 single point with independent-particle optics (6 atoms, 256 k-points, 71 empty bands, k·p interpolation between the k-points): 9.4 min on 4 vCPUs (AMD EPYC)."]}}